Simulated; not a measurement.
{"formula": "K(H3PO4)(H2PO4)", "space_group": "P2_1/c", "property": "spin–orbit splittings at the band edges", "method": {"name": "r²SCAN with spin–orbit coupling", "program": "dft", "known_error": "In our tests on 11 semiconductors with no atom heavier than tellurium, r²SCAN's split-off energies were typically 5% under the measured ones (in Carrier and Wei, arXiv:cond-mat/0403409), while its gaps are usually too narrow, and its spin splittings have had only one test against measurement (Sakano et al., arXiv:1205.3005)."}, "notes": ["The bands, and so the gap, were made self-consistent with spin–orbit coupling, with no atom moved.", "The crystal has an inversion, which with time reversal keeps every level twofold, so no band's spins are split.", "Coordinates of k are in the reciprocal axes of the conventional cell.", "The remaining notes are on the crystal's structure and ground state.", "The gap in r²SCAN is typically 20 to 30% too narrow, by our tests."], "values": {"r²SCAN_gap_without_the_coupling_eV": 6.38, "r²SCAN_gap_with_the_coupling_eV": 6.38, "valence_top_at": "zone-boundary point k = (0, 0.5, 0.5)", "conduction_bottom_at": "Γ", "valence_spin_splitting_meV": 0, "valence_spin_splitting_coefficient_α_eV_Å": 0, "conduction_spin_splitting_meV": 0, "conduction_spin_splitting_coefficient_α_eV_Å": 0}, "structure": {"cell": {"a": 7.86, "b": 10.654, "c": 9.596, "beta": 114.74}, "sites": [["K", "4e", 0.2141, 0.1262, 0.1349], ["H", "4e", 0.0215, 0.708, 0.6773], ["H", "4e", 0.1247, 0.0301, 0.4504], ["H", "4e", 0.3036, 0.581, 0.3688], ["H", "4e", 0.4379, 0.077, 0.694], ["H", "4e", 0.4307, 0.7444, 0.0194], ["P", "4e", 0.1171, 0.068, 0.7285], ["P", "4e", 0.3475, 0.7221, 0.711], ["O", "4e", 0.0727, 0.4953, 0.8386], ["O", "4e", 0.0842, 0.1999, 0.7788], ["O", "4e", 0.1408, 0.7113, 0.6093], ["O", "4e", 0.2079, 0.0764, 0.6184], ["O", "4e", 0.243, 0.4996, 0.3816], ["O", "4e", 0.4008, 0.7023, 0.3575], ["O", "4e", 0.4233, 0.5835, 0.7513], ["O", "4e", 0.4571, 0.7137, 0.1257]], "relaxed_in": "r²SCAN", "starting_structure": "a calculated one from the Materials Project"}, "ground_state": {"method": "r²SCAN", "program": "dft", "energy_above_hull_meV_per_atom": 0, "magnetic_order": "none"}, "notes_on_the_results": {"notes": ["Without the coupling, neither edge is a threefold level that lies clear of the other bands, so no split-off energy is given."]}, "run_times": {"this_property": ["r²SCAN+SOC single point with band energies (64 atoms, 20 k-points, with a search for the band edges over many further k-points): 50 s on 16 vCPUs (AMD EPYC)."]}}